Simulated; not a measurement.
{"formula": "FeRh6B3", "space_group": "Cm", "property": "plasma frequency and Fermi velocity", "method": {"name": "r²SCAN", "program": "The DFT code and BoltzTraP2 26.3.1", "known_error": "In our tests on 28 metals, its plasma frequencies missed the measured ones by 13% in the median and were mostly too high, most of all in the magnets Fe and FeSn, at 1.7 and 2.6 times the measured."}, "notes": ["BoltzTraP2 interpolated the bands from 1901 irreducible k-points. The sums over the Fermi surface are at 300 K, without spin–orbit coupling. The plasma frequency is Drude's, unscreened. All electrons are taken to have one mean free path λ, which isn't calculated. Correlations that make electrons heavier are left out.", "These are the figures of the magnetic order that is given, and can change much with that order.", "The remaining notes are on the crystal's structure and ground state.", "r²SCAN puts the magnetic metals Cr, Fe and Co too low in energy beside many of their compounds, so one that has been made can seem unstable, most of all where that element is among its competing phases.", "r²SCAN can give a metal moments that are too large, or that the real one lacks, and can choose the wrong order."], "structure": {"cell": {"a": 12.899, "b": 7.45, "c": 4.749, "beta": 90.16}, "sites": [["Fe", "4b", 0, 0.1782, 0], ["Rh", "2a", 0.061, 0, 0.4881], ["Rh", "2a", 0.1763, 0, 0.9716], ["Rh", "2a", 0.2714, 0, 0.4767], ["Rh", "2a", 0.3973, 0, 0.0049], ["Rh", "2a", 0.6016, 0, 0.8228], ["Rh", "2a", 0.8585, 0, 0.2965], ["Rh", "4b", 0.1656, 0.3124, 0.3073], ["Rh", "4b", 0.2941, 0.312, 0.8212], ["Rh", "4b", 0.4604, 0.1909, 0.494], ["B", "2a", 0.5396, 0, 0.2299], ["B", "2a", 0.9117, 0, 0.7085], ["B", "4b", 0.1369, 0.2221, 0.7115], ["B", "4b", 0.3254, 0.2146, 0.2269]], "relaxed_in": "r²SCAN", "starting_structure": "a calculated one from the Materials Project"}, "values": {"plasma_frequency_eV": 1.97, "rms_fermi_velocity_1e5_m_per_s": 1.61, "resistivity_times_mean_free_path_1e-16_ohm_m2": 22.7, "lowest_plasma_frequency_eV": 1.79, "highest_plasma_frequency_eV": 2.1, "resistivity_times_mean_free_path_along_best_axis_1e-16_ohm_m2": 20.7, "resistivity_times_mean_free_path_along_worst_axis_1e-16_ohm_m2": 26.0, "spin_polarisation_of_current_percent": 24}, "ground_state": {"method": "r²SCAN", "program": "dft", "energy_above_hull_meV_per_atom": 40, "magnetic_order": "ferromagnetic"}, "notes_on_the_results": {"notes": ["The plasma frequency is 2.10 eV at 33° from [101], 2.02 at 17° from [10−1] and 1.79 along b, with a root mean square of 1.97.", "The resistivity times λ is 20.7 × 10⁻¹⁶ Ω m² at 12° from [101], 22.1 at 32° from c and 26.0 along b, with a harmonic mean of 22.7.", "The mean plasma frequency is 1.56 eV for the majority spin and 1.21 eV for the minority spin, which add in squares. In these sums the two spins have 0.23 and 0.42 states per eV and atom, with root-mean-square velocities of 2.12 and 1.24 × 10⁵ m/s. With one relaxation time, the current's spin polarisation is 24%, in favour of the majority spin."]}, "run_times": {"this_property": ["r²SCAN single point with band energies, 17 runs (20 atoms, 384 k-points, spin-polarised): from 1.8 min to 4.1 min (both of those: bands at 317 k-points) on 16 vCPUs, summing to 47 min.", "BoltzTraP2, band interpolation and Boltzmann transport, 4 runs (20 atoms): from 5 s (20 bands, 95 irreducible k-points) to 19 s (21 bands, 1,901 irreducible k-points) on 4 vCPUs (Intel Xeon), summing to 38 s.", "Together these used 13 vCPU-hours."]}}